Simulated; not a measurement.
{"formula": "Sr3Au2Zn2Sb4", "space_group": "P-3m1", "property": "band gap", "method": {"name": "HSE06, without phonons or spin–orbit coupling, but for the values that name the coupling", "program": "dft", "known_error": "In our tests HSE06 closed several narrow gaps, of up to 0.3 eV, and an optical one of 0.75 eV. A zero can also be false where the real crystal has a lower symmetry."}, "caution": "The crystal's structure or ground state is in some doubt; see the notes after the results.", "values": {"band_gap_eV": 0.0, "band_gap_with_spin_orbit_eV": 0.0}, "structure": {"cell": {"a": 4.637, "c": 16.246}, "sites": [["Sr", "1a", 0, 0, 0], ["Sr", "2c", 0, 0, 0.27], ["Au", "2d", "1/3", "2/3", 0.1364], ["Zn", "2d", "1/3", "2/3", 0.5643], ["Sb", "2d", "1/3", "2/3", 0.3945], ["Sb", "2d", "1/3", "2/3", 0.8657]], "relaxed_in": "r²SCAN+rVV10", "starting_structure": "a calculated one, made by putting other elements into a structure from the Materials Project or the Crystallography Open Database and relaxing it with the learned potential PET-OMat"}, "ground_state": {"method": "r²SCAN+rVV10", "program": "dft", "energy_above_hull_meV_per_atom": 10, "band_gap_eV": 0.0, "band_gap_with_spin_orbit_eV": 0.0, "magnetic_order": "none"}, "notes_on_the_results": {"notes": ["The valence and conduction bands overlap, by at least 0.09 eV.", "When HSE06 is made self-consistent with spin–orbit coupling, any gap is still under 0.05 eV.", "The remaining notes are on the crystal's structure and ground state.", "The ground state's bands, in r²SCAN+rVV10, touch or overlap only slightly, and that functional can close a real gap."]}, "run_times": {"this_property": ["HSE06 single point with band energies (11 atoms, 72 k-points, bands at 4 k-points): 47 s on 16 vCPUs (AMD EPYC).", "HSE06+SOC single point with band energies, 8 runs (11 atoms, 72 k-points): from 2.8 min (bands at 1 k-point) to 7.5 min (bands at 21 k-points) on 32 vCPUs (AMD EPYC), summing to 50 min.", "Together these used 27 vCPU-hours."]}}